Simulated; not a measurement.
{"formula": "CsMn2SnBr8", "space_group": "P-3", "property": "effective masses", "method": {"name": "r²SCAN+U+rVV10 without spin–orbit coupling or phonons, as the bare bands' conductivity masses, averaged over each edge's carriers at 300 K", "program": "The DFT code and BoltzTraP2 26.3.1"}, "notes": ["A carrier's mass is the harmonic mean over directions.", "The distance to the next band is the least at one k-point, among the states within 0.1 eV of the edge.", "A density-of-states mass is that of one band with both spins which would hold as many carriers.", "The moments are held in their order, which a real crystal may have lost at 300 K. Another order, even of nearly the same energy, can halve or double a heavy mass.", "These masses can depend strongly on the U, and with the same U two codes differed by a quarter in one of our tests. Real carriers in such a crystal may hop as small polarons, which are left out.", "Coordinates of k are in the reciprocal axes of the conventional cell.", "The remaining notes are on the crystal's structure and ground state.", "In our tests on five chlorides and bromides, the gap in r²SCAN with a U was up to 1.5 eV too narrow.", "r²SCAN+U+rVV10 can choose the wrong magnetic order, or give one to a crystal that really has none."], "caution": "Some of these results are doubtful; see the notes after them.", "values": {"electron_mass_mₑ": 0.39, "electron_masses_by_direction_mₑ": {"in the ab plane": 0.51, "along c": 0.26}, "electron_density_of_states_mass_mₑ": 0.23, "effective_density_of_conduction_states_at_300_K_per_cm3": 2.8e+18, "conduction_bottom_at": "Γ", "distance_to_the_next_conduction_band_of_its_spin_eV": 3.42, "distance_to_the_conduction_bottom_of_the_other_spin_eV": 2.92, "hole_mass_mₑ": 6.3, "hole_masses_by_direction_mₑ": {"in the ab plane": 9.3, "along c": 3.8}, "hole_density_of_states_mass_mₑ": 8.3, "effective_density_of_valence_states_at_300_K_per_cm3": 6e+20, "valence_top_at": "near k = (0.04, 0.21, 0.5)", "distance_to_the_next_valence_band_of_its_spin_eV": 0.71, "distance_to_the_valence_top_of_the_other_spin_eV": 0.47}, "structure": {"cell": {"a": 6.807, "c": 9.727}, "sites": [["Cs", "1a", 0, 0, 0], ["Mn", "2d", "1/3", "2/3", 0.2522], ["Sn", "1b", 0, 0, 0.5], ["Br", "2d", "1/3", "2/3", 0.0024], ["Br", "6g", 0.025, 0.3407, 0.6696]], "relaxed_in": "r²SCAN+U+rVV10 (U = 1.7 eV on Mn)", "starting_structure": "a calculated one from the Alexandria database"}, "ground_state": {"method": "r²SCAN+U+rVV10", "program": "dft", "energy_above_hull_meV_per_atom": 111, "magnetic_order": "ferromagnetic"}, "notes_on_the_results": {"notes": ["The gap of these bands, 0.20 eV, is well under HSE06's, 0.62, so a light band's mass is probably too light.", "The real crystal may be a metal, without these band edges."], "on_the_method": {"known_error": "We have no test on magnets or on bands as narrow as its holes', whose masses depend strongly on the functional and the U, and whose real carriers often hop as small polarons."}}, "run_times": {"this_property": ["r²SCAN+U+rVV10 single point with band energies, 7 runs (12 atoms, 150 k-points, spin-polarised): from 14 s (bands at 30 k-points) to 80 s (bands at 320 k-points) on 16 vCPUs (Intel Xeon), summing to 4.5 min.", "BoltzTraP2, band interpolation and Boltzmann transport (12 atoms, 3 bands, 345 irreducible k-points): 10 s on 4 vCPUs (AMD EPYC).", "Together these used 72 vCPU-minutes."]}}